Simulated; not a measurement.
{"formula": "Ba4SeS3", "space_group": "Cmmm", "property": "lattice thermal conductivity", "of": {"temperature_K": 300}, "method": {"name": "the phonons' Boltzmann equation with three-phonon, four-phonon and isotope scattering, and wave-like tunnelling between branches, on forces from r²SCAN+rVV10", "program": "The DFT code, phono3py 4.13 and FourPhonon 1.3, with our own scripts for the force constants", "known_error": "In our test of r²SCAN near 300 K on 44 crystals that are bonded in three dimensions, it lay typically 13% above single crystals' measured values and 50% above polycrystals', and one in ten was off by a factor of 2."}, "notes": ["Se and S are ordered here on sites with like surroundings, over which a real sample may mix them at random. The conductivity is the ordered model's. Scattering by disorder is left out, so the disordered alloy's may be several times lower, above all where it mixes unlike masses.", "The conductivity is a mean over directions, for the perfect lattice as it is at 0 K, whether or not that survives to this temperature.", "The force constants were fitted to the forces in 140 randomly displaced supercells, with Born charges found by perturbation theory with r²SCAN.", "The strongest bonds set the cubic forces' share, which says little of a loosely held atom.", "The carriers' medians are weighted by the heat that each mode carries, and that of the free path needn't be the product of the other two. These medians follow whichever modes still carry the heat, so more scattering can raise them.", "Branches are counted from the lowest at each wavevector.", "The phonons' mesh has 1,530 wavevectors, and a listed mode's share of the heat is that of all its equivalent wavevectors together. The modes nearest Γ also stand for the longer waves that the mesh misses, so their shares, and those of the lowest frequencies, depend on the mesh.", "Tunnelling between branches is in the conductivity, and is left out of the shares of the heat and of the medians.", "An element's sites are numbered in the order in which the structure lists them.", "Wavevectors q are in the reciprocal axes of the conventional cell. After ≡ comes the shortest equivalent one.", "The remaining notes are on the crystal's structure and ground state.", "The gap in r²SCAN+rVV10 is typically 20 to 30% too narrow, by our tests."], "values": {"conductivity_W_per_m_K": 5.3, "conductivity_by_axis_W_per_m_K": {"a": 5.2, "b": 4.8, "c": 5.8}, "isotopically_pure_conductivity_W_per_m_K": 5.3, "conductivity_in_100_nm_grains_W_per_m_K": 2.9, "conductivity_by_axis_within_one_100_nm_grain_W_per_m_K": {"a": 2.9, "b": 2.7, "c": 3.1}, "frequency_below_which_heat_is_carried_in_100_nm_grains_cm-1": {"50%": 56, "90%": 105}, "percent_of_heat_by_the_lowest_three_branches_in_100_nm_grains": 64, "lattice_thermal_diffusivity_mm2_per_s": 4.4, "isochoric_heat_capacity_MJ_per_m3_K": 1.2, "heat_carriers": {"median_free_path_nm": 72, "median_speed_km_per_s": 1.9, "median_lifetime_ps": 32, "percent_of_heat_capacity_that_carries_half_the_heat": 1.1}, "frequency_below_which_heat_is_carried_cm-1": {"50%": 38, "90%": 84}, "percent_of_heat_by_frequency_cm-1": {"0 to 20": 26, "20 to 40": 27, "40 to 60": 21, "60 to 80": 15, "80 to 100": 4, "100 to 120": 4, "over 120": 2}, "percent_of_heat_by_branch": {"1": 43, "2": 20, "3": 16, "4": 3, "5": 3, "6": 3, "7 to 24": 13}, "modes_that_carry_the_most_heat": [{"branch": 1, "at": "q = (1/9, 1/5, 1/17)", "equivalent_wavevectors": 8, "frequency_cm-1": 16, "speed_km_per_s": 2.0, "lifetime_ps": 420, "percent_of_heat": 3.7}, {"branch": 2, "at": "q = (1/9, 0, 1/17)", "equivalent_wavevectors": 4, "frequency_cm-1": 12, "speed_km_per_s": 2.0, "lifetime_ps": 570, "percent_of_heat": 2.5}, {"branch": 1, "at": "q = (0, 0, 1/17)", "equivalent_wavevectors": 2, "frequency_cm-1": 9, "speed_km_per_s": 2.0, "lifetime_ps": 850, "percent_of_heat": 2.2}, {"branch": 1, "at": "q = (1/9, 0, 1/17)", "equivalent_wavevectors": 4, "frequency_cm-1": 12, "speed_km_per_s": 1.9, "lifetime_ps": 470, "percent_of_heat": 2.0}, {"branch": 2, "at": "q = (0, 1/5, 0)", "equivalent_wavevectors": 2, "frequency_cm-1": 10, "speed_km_per_s": 1.9, "lifetime_ps": 610, "percent_of_heat": 2.0}, {"branch": 1, "at": "q = (0, 1/5, 0)", "equivalent_wavevectors": 2, "frequency_cm-1": 10, "speed_km_per_s": 1.9, "lifetime_ps": 600, "percent_of_heat": 1.9}, {"branch": 1, "at": "q = (1/9, 0, 0)", "equivalent_wavevectors": 2, "frequency_cm-1": 8, "speed_km_per_s": 2.0, "lifetime_ps": 670, "percent_of_heat": 1.6}, {"branch": 1, "at": "q = (1/9, 2/5, 1/17)", "equivalent_wavevectors": 8, "frequency_cm-1": 23, "speed_km_per_s": 1.9, "lifetime_ps": 240, "percent_of_heat": 1.6}], "heat_capacity_weighted_anharmonic_linewidth_percent_of_frequency": 2.1, "cubic_forces_at_classical_thermal_displacements_percent_of_harmonic": 19, "four_phonon_percent_of_heat_carrying_phonons_scattering": 8, "tunnelling_percent_of_conductivity": 3}, "structure": {"cell": {"a": 9.118, "b": 12.894, "c": 4.558}, "sites": [["Ba", "4g", 0.2446, 0, 0], ["Ba", "4j", 0, 0.2473, 0.5], ["Se", "2c", 0.5, 0, 0.5], ["S", "2d", 0, 0, 0.5], ["S", "4e", 0.25, 0.25, 0]], "relaxed_in": "r²SCAN+rVV10", "starting_structure": "a calculated one from the Alexandria database"}, "ground_state": {"method": "r²SCAN+rVV10", "program": "dft", "energy_above_hull_meV_per_atom": 5, "magnetic_order": "none"}, "notes_on_the_results": {"notes": ["The conductivity would be 9% higher without four-phonon scattering, and unchanged in the relaxation-time approximation.", "Our own correction for the longest sound waves, which phono3py's mesh samples poorly, gives 9% of the conductivity.", "The grains' walls are taken to scatter every phonon. The conductivity in grains includes 0.15 W/(m K) of tunnelling, which was calculated again with the walls' scattering added to the modes' widths. The values by axis within one grain include tunnelling.", "By the fitted force constants, the lowest optical mode at Γ is 60 cm⁻¹, moving the atoms mostly along a, with 79% of its kinetic energy on Ba (47% on Ba2 and 32% on Ba1) and 12% on Se; and the lowest mode of the waves that double the cell, at the zone-boundary point q = (1, 0, 0) ≡ (0, 1, 0), is 43 cm⁻¹, moving the atoms mostly along c, with 71% of its kinetic energy on Ba (71% on Ba1) and 22% on Se. A mode can be low because its atoms are heavy, so these shares needn't show which atom is held most loosely.", "A separate calculation of its harmonic spectrum, by frozen waves, found no imaginary mode at its own wavevectors."]}, "run_times": {"this_property": ["Drawing of randomly displaced supercells: 1 s on 4 vCPUs (AMD EPYC).", "r²SCAN+rVV10 single point, 96 runs: from 7 s (40 atoms, 4 k-points) to 16 s (40 atoms, 2×2×2 k-mesh) on 16 vCPUs (AMD EPYC), summing to 18 min.", "r²SCAN+rVV10 single point, 48 runs: from 16 s (24 atoms, 2×2×2 k-mesh) to 22 s (32 atoms, 4 k-points) on 4 vCPUs (AMD EPYC), summing to 15 min.", "r²SCAN DFPT permittivity and Born charges with their ground state (8 atoms, 54 k-points, further k-points of its own for the field's response): 15 s on 16 vCPUs (AMD EPYC).", "phono3py and FourPhonon, phonon Boltzmann transport with three-phonon scattering and randomly sampled four-phonon processes, after a fit of force constants to given forces (8 atoms, 1,530 three-phonon q-points): 4.5 min on 16 vCPUs (AMD EPYC).", "Together these used 6.9 vCPU-hours."]}}